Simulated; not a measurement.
{"formula": "SrIrCuGa", "space_group": "R3m", "property": "orbital make-up of the electronic states", "method": {"name": "r²SCAN, with Löwdin's projections of the states", "program": "our DFT code", "known_error": "In our tests on 61 crystals, our DFT code and VASP agreed within 0.05 eV on a centre and 1 point on a share nine times in ten, but another choice of orbitals often changes a share by 10 to 60% of itself, and typically moves a centre by 0.1 eV, or by 0.3 for an early metal's d and 0.7 for a metal's p."}, "notes": ["Our DFT code projects the states on free atoms' orbitals, made orthogonal by Löwdin's method, and our own script averages over energy, so counts and shares are approximate.", "A shell's centre is the mean energy of the middle 80% of its filled states, over all its element's atoms, and its marks are the means around their 10% and 90% points. Its count includes its share of the bonds, so a formally empty shell has one too.", "Energies are from the Fermi level, and states are counted down to −12 eV, or −17 for Ga 4s and Ga 4p. A shell may have gaps between its marks, so its centre is a mean and needn't be a level. Weight in a distant band can pull a mark far out, and the centre too.", "Densities of states are of both spins, and are converged to about 5%, except beside narrow peaks and in dips. Those at the Fermi level are averaged over about 0.1 eV, so beside a steep edge they take in its tail.", "The rest of the states lies in shells that aren't named, such as most elements' outer s, or in no orbital, as between the atoms. Most metals' empty p shells aren't projected on, so their neighbours' counts and shares take in part of that weight.", "The empty d shell of Sr is projected on for the shares, and not for the counts.", "The d shell of Sr is wide enough to take in part of the neighbours' states, so its weight at the Fermi level can be too high.", "These states are calculated without spin–orbit coupling, which would split Ir 5d."], "values": {"filled_shells": {"Ir 5d": {"electrons_per_atom": 8.4, "centre_eV": -2.38, "lower_mark_eV": -4.4, "upper_mark_eV": -1.0}, "Cu 3d": {"electrons_per_atom": 9.7, "centre_eV": -3.15, "lower_mark_eV": -4.1, "upper_mark_eV": -1.7}, "Ga 4s": {"electrons_per_atom": 1.3, "centre_eV": -7.07, "lower_mark_eV": -8.7, "upper_mark_eV": -2.6}, "Ga 4p": {"electrons_per_atom": 2.6, "centre_eV": -3.22, "lower_mark_eV": -5.5, "upper_mark_eV": -0.6}}, "states_at_the_fermi_level_per_eV_per_atom": 0.47, "mean_states_per_eV_per_atom_in_ranges_from_the_fermi_level": {"−1.5 to 0 eV": 0.7, "−0.3 to 0 eV": 0.54, "0 to 0.3 eV": 0.44, "0 to 1.5 eV": 0.44}, "shares_at_the_fermi_level_percent": {"Ir 5d": 30, "Ga 4p": 28, "Sr 4d": 16, "Cu 3d": 6, "Ga 4s": 3, "the rest": 16}, "states_at_the_fermi_level_per_eV_per_atom_of_its_element": {"Sr 4d": 0.31, "Ir 5d": 0.57, "Cu 3d": 0.12, "Ga 4s": 0.05, "Ga 4p": 0.52}}, "structure": {"cell": {"a": 4.308, "c": 15.968}, "sites": [["Sr", "3a", 0, 0, 0], ["Ir", "3a", 0, 0, 0.1921], ["Cu", "3a", 0, 0, 0.8136], ["Ga", "3a", 0, 0, 0.5156]], "relaxed_in": "r²SCAN", "starting_structure": "a calculated one from the Alexandria database"}, "ground_state": {"method": "r²SCAN", "program": "our DFT code", "energy_above_hull_meV_per_atom": 58, "magnetic_order": "none"}, "notes_on_the_results": {"notes": ["Within 1.5 eV of the Fermi level the density of states, per eV and atom and averaged over about 0.1 eV, is highest (2.40) at −1.45 eV. It stays above half of that from −1.58 to −1.32 eV, which reaches beyond those 1.5 eV. Within 1.5 eV of the Fermi level it is lowest (0.33) at +1.20 eV."]}, "run_times": {"this_property": ["Our DFT code, r²SCAN single point with density of states, 2 runs (4 atoms, 10×10×10 k-mesh, 18×18×18 k-mesh for the density of states): 20 to 22 s each on 16 vCPUs (AMD EPYC).", "Of these, the runs added for the analysis of the shells (methods run: r²SCAN) used 5.3 vCPU-minutes.", "Of these, the runs added for the analysis of the Fermi level (methods run: r²SCAN) used 5.9 vCPU-minutes.", "A calculation may also rest on runs that weren't added for it."]}}